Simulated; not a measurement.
{"formula": "RbAuGeS3", "space_group": "C2/m", "property": "orbital make-up of the electronic states", "method": {"name": "r²SCAN+rVV10, with Löwdin's projections of the states", "program": "our DFT code", "known_error": "In our tests on 61 crystals, our DFT code and VASP agreed within 0.05 eV on a centre and 1 point on a share nine times in ten, but another choice of orbitals often changes a share by 10 to 60% of itself, and typically moves a centre by 0.1 eV, or by 0.3 for an early metal's d and 0.7 for a metal's p."}, "notes": ["Our DFT code projects the states on free atoms' orbitals, made orthogonal by Löwdin's method, and our own script averages over energy, so counts and shares are approximate.", "A shell's centre is the mean energy of the middle 80% of its filled states, over all its element's atoms, and its marks are the means around their 10% and 90% points. Its count includes its share of the bonds, so a formally empty shell has one too.", "Energies are from the valence-band top, and states are counted down to −12 eV, or −17 for Rb 4p, Ge 4s, Ge 4p and S 3p. A shell may have gaps between its marks, so its centre is a mean and needn't be a level. Weight in a distant band can pull a mark far out, and the centre too.", "The shares of the highest filled and the lowest empty state are means over any states that are degenerate with them. Those within 0.3 eV can differ, since a flatter band nearby can outweigh that state.", "The rest of the states lies in shells that aren't named, such as most elements' outer s, or in no orbital, as between the atoms. Most metals' empty p shells aren't projected on, so their neighbours' counts and shares take in part of that weight.", "These states are calculated without spin–orbit coupling, which would split Au 5d and Rb 4p.", "The remaining notes are on the crystal's structure and ground state.", "The gap in r²SCAN+rVV10 is typically 20 to 30% too narrow, by our tests."], "values": {"filled_shells": {"Rb 4p": {"electrons_per_atom": 6.0, "centre_eV": -10.57, "lower_mark_eV": -10.7, "upper_mark_eV": -10.5}, "Au 5d": {"electrons_per_atom": 9.6, "centre_eV": -2.98, "lower_mark_eV": -4.7, "upper_mark_eV": -1.4}, "Ge 4s": {"electrons_per_atom": 1.2, "centre_eV": -10.04, "lower_mark_eV": -14.8, "upper_mark_eV": -6.0}, "Ge 4p": {"electrons_per_atom": 2.2, "centre_eV": null, "lower_mark_eV": null, "upper_mark_eV": -2.4}, "S 3p": {"electrons_per_atom": 4.7, "centre_eV": -2.59, "lower_mark_eV": -5.8, "upper_mark_eV": -0.7}}, "shares_within_0.3_eV_of_the_valence_band_top_percent": {"S 3p": 79, "Au 5d": 16, "Ge 4p": 1, "the rest": 4}, "shares_within_0.3_eV_of_the_conduction_band_bottom_percent": {"S 3p": 39, "Ge 4s": 24, "Ge 4p": 9, "Au 5d": 1, "the rest": 27}, "shares_of_the_highest_filled_state_percent": {"S 3p": 78, "Au 5d": 16, "the rest": 5}, "shares_of_the_lowest_empty_state_percent": {"S 3p": 35, "Ge 4s": 21, "Ge 4p": 11, "Au 5d": 1, "the rest": 32}}, "structure": {"cell": {"a": 12.872, "b": 7.139, "c": 7.715, "beta": 111.9}, "sites": [["Rb", "4i", 0.1542, 0, 0.7361], ["Au", "4g", 0, 0.2306, 0], ["Ge", "4i", 0.429, 0, 0.6163], ["S", "4i", 0.3832, 0, 0.3019], ["S", "8j", 0.127, 0.2353, 0.3029]], "relaxed_in": "r²SCAN+rVV10", "starting_structure": "a calculated one from the Alexandria database"}, "ground_state": {"method": "r²SCAN+rVV10", "program": "our DFT code", "energy_above_hull_meV_per_atom": 7, "magnetic_order": "none"}, "notes_on_the_results": {"notes": ["Part of Ge 4p lies far down, among the s bands, which pull its lower mark down to −13.0 eV, and can pull its centre too, which comes out at −6.51 eV, so neither is given as a value.", "The highest energy at which Rb 4p holds most of the states is −10.47 eV, and the next band begins 2.00 eV above that."]}, "run_times": {"this_property": ["Our DFT code, r²SCAN+rVV10 single point with density of states (12 atoms, 100 k-points, 800-point k-mesh for the density of states): 37 s on 16 vCPUs (AMD EPYC)."]}}